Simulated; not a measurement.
{"formula": "AgCl", "space_group": "Fm-3m", "property": "the thermal expansion, the Grüneisen parameter, and the volume and bulk modulus when warm", "method": {"name": "quasi-harmonic phonons, starting from the crystal as relaxed in r²SCAN", "program": "The DFT code; the learned potential PET-OMAD; the learned potential PET-MAD; the learned potential PET-OMat", "settings": {"functional": "PBEsol", "axes": false}, "run_in": "PBEsol", "in_general": "Phonons at a few wavevectors are calculated with the crystal pulled and pushed, after relaxing it in the chosen functional. Grüneisen's relation gives the expansion, at the volume of 0 K. Further anharmonicity and magnetic disorder are left out. For 50 simple crystals at 300 K, PBEsol and r²SCAN were typically 5–10% off measurement, and one time in ten a quarter off (Adachi, 2009; Corruccini and Gniewek, 1961; others). The DFT code gives the forces and stresses. Our own scripts take the compliance and the phonons by finite differences, and sum over the modes. Learned potentials, on structures that they relaxed, usually guide the choice of wavevectors and swelling.", "caveats": ["Here the full approximation takes each frequency as a straight line in the strain. In our test on seven cubic crystals, a fifth to a third of its rise over the first-order value came from that simplification."]}, "caution": "Some of these results are doubtful; see the notes after them.", "structure": {"cell": {"a": 5.545}, "sites": [["Ag", "4a", 0, 0, 0], ["Cl", "4b", 0.5, 0.5, 0.5]], "relaxed_in": "r²SCAN", "starting_structure": "a measured one from the Crystallography Open Database"}, "values": {"mean_linear_thermal_expansion_at_300_K_by_PBEsol_in_10⁻⁶/K": null, "mean_linear_thermal_expansion_from_300_to_1000_K_by_PBEsol_in_10⁻⁶/K": null, "mean_Grüneisen_parameter_at_300_K_by_PBEsol": null, "thermal_pressure_coefficient_at_300_K_by_PBEsol_in_MPa/K": null, "Reuss_bulk_modulus_at_300_K_by_PBEsol_in_GPa": null, "heat_capacity_at_constant_pressure_at_300_K_by_PBEsol_in_J/(K·mol_of_atoms)": null, "volume_at_300_K_with_vibrations_by_PBEsol_in_Å³_per_atom": null, "mean_linear_thermal_expansion_at_300_K_in_the_full_quasi-harmonic_approximation_by_PBEsol_in_10⁻⁶/K": null, "share_of_the_positive_part_of_the_expansion_at_300_K_that_modes_with_a_negative_Grüneisen_parameter_cancel_by_PBEsol_in_%": null}, "notes_on_the_results": {"notes": ["Thermal expansion, quasi-harmonic to first order, in the DFT code with PBEsol, after relaxing the crystal again in that method, to 20.21 Å³ per atom. The expansion isn't settled, since some modes change so steeply with strain that the approximation fails by 300 K, as it does near a soft mode or in a very anharmonic crystal. The mode most at fault lies at 49 cm⁻¹, with 84% of its kinetic energy on Cl, and has a Grüneisen parameter of 11.8. Taken at face value it gives a mean linear coefficient of 30.5 × 10⁻⁶/K. The numbers that follow may be far off, and aren't counted as results. The phonons are frozen waves at 12 special wavevectors, in supercells of up to 12 atoms, with the crystal pulled and pushed by up to 0.8%. The wavevectors were chosen by the learned potentials PET-OMAD and PET-MAD, which give 23.7 and 17.0 × 10⁻⁶/K for the mean coefficient, on structures that the potentials relaxed and DFT didn't.", "At 300 K the mean linear coefficient is 30.5 × 10⁻⁶/K. The mean coefficient is 25.5 at 100 K, 29.6 at 200 K, 30.9 at 400 K and 31.0 at 500 K. By 700 K its mean length has changed by over 1.7%, beyond which this first-order theory isn't trusted. At face value, and if the crystal stays solid, it gives 31.1 at 700 K, 31.2 at 1000 K, 31.2 at 1300 K and an average of 31.1 from 300 to 1000 K, which isn't counted as a result. The modes and the stiffness are kept as at 0 K, so a real crystal's coefficient usually rises further when hot.", "At 300 K the coefficient is the mean Grüneisen parameter, 2.52, times the heat capacity, 1.99 J/(K cm³), over three times the bulk modulus, 54.8 GPa by Reuss's bound, all at the volume that zero-point motion gives at 0 K. The first two multiply to the thermal pressure coefficient, by which the pressure rises at fixed volume: 5.02 MPa/K. The full quasi-harmonic approximation, which lets the crystal soften as it swells, gives 61.2 × 10⁻⁶/K, which differs by over 15%, and so isn't counted as a result. In our test on alkali halides it was, in PBEsol, 30 to 60% above measurement, and in r²SCAN 10 to 25%, while the first-order value was within 10% in both. Here the full approximation takes each frequency as a straight line in the strain. In our test on seven cubic crystals, a fifth to a third of its rise over the first-order value came from that simplification.", "The lowest third of the modes, at 41 cm⁻¹ on average and with 78% of their kinetic energy on Ag, have a Grüneisen parameter of 1.74, and add 7.1 × 10⁻⁶/K to the mean coefficient. For the middle third (88 cm⁻¹, 62% on Ag) those are 3.15 and 12.8, and for the highest (162 cm⁻¹, 90% on Cl) 2.69 and 10.6. Each parameter may be off by 0.4 or more. Modes with a negative Grüneisen parameter cancel 8% of what the rest adds.", "Zero-point motion changes the static crystal's volume by +0.71%, and warming to 300 K by a further +2.20%, which makes 20.80 Å³ per atom. That takes the bulk modulus from the static crystal's 56.6 GPa to 49.3. The heat capacity at 300 K is 24.4 J/(K·mol of atoms) at constant volume, and 26.1 at constant pressure.", "The calculated modes' frequencies follow, in cm⁻¹ at the volume of 0 K, with each one's Grüneisen parameter under an even pressure in brackets. At q = (1/6, 1/6, 1/6), which stands for 3.7% of the zone: 2 × 23 (4.94), 53 (1.79), 2 × 106 (4.50), 178 (1.75). At L, which stands for 1.9% of the zone: 2 × 45 (16), 2 × 64 (3.38), 100 (1.78), 194 (1.81). At q = (1/3, 0, 0), which stands for 3.7% of the zone: 2 × 17 (−3.89), 66 (3.24), 2 × 124 (3.79), 163 (1.69). At q = (1/2, 1/6, 1/6), which stands for 11.1% of the zone: 30 (0.34), 43 (1.76), 83 (2.20), 107 (4.41), 122 (3.91), 178 (1.93). At q = (2/3, 1/3, 1/3), which stands for 14.8% of the zone: 42 (3.67), 59 (2.58), 83 (1.33), 97 (4.99), 110 (4.39), 190 (1.96). At q = (1/2, 1/2, 1/6), which stands for 11.1% of the zone: 41 (0.35), 49 (12), 67 (4.63), 92 (2.00), 130 (3.54), 186 (1.93). At q = (1/3, 1/3, 0), which stands for 7.4% of the zone: 24 (−3.05), 40 (9.69), 77 (5.74), 78 (2.28), 134 (3.50), 176 (1.77). At q = (5/6, 1/6, 1/6), which stands for 11.1% of the zone: 35 (−0.71), 50 (1.02), 60 (0.18), 137 (3.46), 152 (3.03), 182 (2.39). At X, which stands for 1.9% of the zone: 2 × 32 (−2.68), 51 (−0.61), 2 × 151 (3.10), 187 (2.51). At q = (2/3, 1/3, 0), which stands for 14.8% of the zone: 34 (−2.19), 59 (2.82), 71 (1.69), 107 (4.41), 153 (3.07), 177 (2.10). At q = (5/6, 1/2, 1/6), which stands for 11.1% of the zone: 44 (0.02), 49 (0.57), 80 (2.15), 114 (3.90), 154 (3.05), 181 (2.27). At q = (1, 1/3, 0), which stands for 7.4% of the zone: 38 (−1.81), 47 (−0.93), 66 (2.15), 140 (2.92), 161 (2.91), 179 (2.62). Here q is in the reciprocal axes of the conventional cell.", "In DFT the crystal is stable at the wavevectors that were calculated, near the volume that zero-point motion gives it, and hasn't been tested elsewhere. It is stable throughout the zone in the learned potentials PET-OMAD, PET-MAD and PET-OMat, on structures that the potentials relaxed and DFT didn't. Left out are defects, melting and other changes of phase, and any anharmonicity beyond the modes' shift with strain."], "on_the_method": {"caveats": ["The full quasi-harmonic approximation, which lets the crystal soften as it swells and here, as a simplification, takes each frequency as a straight line in the strain, gives 61.2 × 10⁻⁶/K, which differs by over 15%, and so isn't counted as a result. In our test on alkali halides it was, in PBEsol, 30 to 60% above measurement, and in r²SCAN 10 to 25%, while the first-order value was within 10% in both."]}}, "run_times": {"this_calculation": ["PBEsol single point, 15 runs: from 1 s (2 atoms, 11×11×11 k-mesh) to 39 s (4 atoms, 648 k-points) on 4 vCPUs (Intel Xeon), summing to 1.8 min.", "PBEsol single point, 32 runs (12 atoms): from 12 s to 40 s (both of those: 216 k-points) on 16 vCPUs (Intel Xeon), summing to 10 min.", "PBEsol relaxation (2 atoms, 432 k-points, 5 steps): 2 s on 4 vCPUs (Intel Xeon).", "The learned potential PET-OMAD, relaxation, and quasi-harmonic phonons in supercells (2-atom unit cell): 30 s on 4 vCPUs (AMD EPYC).", "The learned potential PET-MAD, relaxation, and quasi-harmonic phonons in supercells (2-atom unit cell): 36 s on 4 vCPUs (AMD EPYC).", "The learned potential PET-OMat, relaxation, and quasi-harmonic phonons in supercells (2-atom unit cell): 21 s on 4 vCPUs (AMD EPYC).", "Together these used 2.9 vCPU-hours."]}}